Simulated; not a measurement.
{"formula": "Cu2HgGeSeS3", "space_group": "Cm", "property": "phonon spectrum", "method": {"name": "harmonic phonons by finite displacements in r²SCAN", "program": "The DFT code for the forces and phonopy 4.13 for the dynamical matrices, with our own scripts for the force constants, their interpolation and the sums", "known_error": "In our tests of r²SCAN on insulators without moments, the highest optical frequency at Γ, without any longitudinal shift, was typically 1.3% from the measured one (91 crystals) and the entropy at 298 K 1.2% (62), with nine in ten within about 6 and 4%, but one soft polar mode was 30% too low. Those tests had phonopy's usual interpolation, and not this one, which hasn't been tested against measurement. It's least sure for the softest sound waves, which it can make too stiff or too soft, and so for the displacements, above all in layers, chains or molecules."}, "notes": ["The force constants are from frozen waves at 6 distinct wavevectors, on a superlattice that is at least 11 Å across.", "The sums over the modes are given whether or not the crystal survives to each temperature, and leave out anharmonicity and thermal expansion.", "An instability between the calculated wavevectors could be missed, as could a weak one to a uniform strain.", "The Debye temperature is that of a Debye spectrum with the same mean frequency, and can lie far from the usual one, which rests on the sound waves.", "Wavevectors q are in the reciprocal axes of the conventional cell. After ≡ comes the shortest equivalent one.", "The values leave out spin–orbit coupling.", "The remaining notes are on the crystal's structure and ground state.", "r²SCAN puts Cu's and Ag's filled d levels too high, so such a compound's gap is typically 0.6 to 1.1 eV too narrow, and can close."], "caution": "Some of these results are doubtful; see the notes after them.", "structure": {"cell": {"a": 7.894, "b": 7.877, "c": 6.596, "beta": 126.21}, "sites": [["Cu", "4b", 0, 0.2351, 0], ["Hg", "2a", 0.4911, 0, 0.4839], ["Ge", "2a", 0.9815, 0, 0.4806], ["Se", "2a", 0.3548, 0, 0.7649], ["S", "2a", 0.8938, 0, 0.7505], ["S", "4b", 0.3546, 0.2751, 0.2156]], "relaxed_in": "r²SCAN", "starting_structure": "a calculated one from the Open Quantum Materials Database"}, "values": {"has_imaginary_modes": false, "highest_frequency_cm-1": 372, "optical_frequencies_at_gamma_cm-1": [39, 44, 52, 75, 102, 104, 131, 141, 146, 177, 184, 239, 247, 249, 261, 268, 272, 288, 332, 342, 362], "frequencies_at_zone_boundary_cm-1": {"q = (0, 0, 1/2)": [32, 36, 42, 57, 64, 68, 90, 98, 115, 126, 150, 152, 176, 177, 233, 233, 259, 261, 267, 277, 291, 335, 346, 372], "q = (1, 0, 0) ≡ (0, 1, 0)": [35, 38, 39, 51, 60, 68, 84, 89, 128, 136, 136, 159, 168, 173, 233, 248, 256, 256, 269, 272, 299, 336, 340, 372], "q = (1/2, 1/2, 1/2)": [36, 42, 49, 64, 68, 80, 92, 94, 116, 133, 141, 150, 173, 177, 225, 245, 259, 264, 272, 279, 282, 333, 354, 366], "q = (1, 0, 1/2)": [36, 37, 39, 48, 63, 69, 84, 89, 128, 131, 146, 155, 176, 177, 226, 238, 249, 258, 271, 284, 292, 336, 340, 370], "q = (1/2, 1/2, 0)": [36, 42, 48, 61, 74, 79, 91, 98, 111, 129, 145, 152, 170, 179, 226, 237, 263, 265, 271, 278, 285, 333, 358, 359]}, "dispersion_cm-1": {"(ζ, 0, 0)": {"ζ = 0": [0, 0, 0, 39, 44, 52, 75, 102, 104, 131, 141, 146, 177, 184, 239, 247, 249, 261, 268, 272, 288, 332, 342, 362], "ζ = 1/4*": [24, 26, 40, 42, 56, 67, 75, 100, 102, 135, 143, 147, 177, 181, 235, 237, 261, 265, 268, 273, 285, 335, 343, 362], "ζ = 1/2*": [32, 36, 47, 49, 71, 73, 95, 95, 105, 136, 143, 150, 176, 177, 234, 235, 258, 265, 270, 279, 285, 340, 344, 365], "ζ = 3/4*": [35, 38, 44, 52, 66, 74, 87, 89, 124, 134, 139, 156, 172, 174, 233, 240, 259, 259, 270, 274, 294, 339, 342, 369], "ζ = 1": [35, 38, 39, 51, 60, 68, 84, 89, 128, 136, 136, 159, 168, 173, 233, 248, 256, 256, 269, 272, 299, 336, 340, 372]}, "(0, ζ, 0)": {"ζ = 0": [0, 0, 0, 39, 44, 52, 75, 102, 104, 131, 141, 146, 177, 184, 239, 247, 249, 261, 268, 272, 288, 332, 342, 362], "ζ = 1/4*": [21, 23, 37, 45, 51, 59, 75, 99, 104, 132, 143, 148, 177, 182, 231, 250, 253, 260, 268, 273, 290, 330, 347, 360], "ζ = 1/2*": [34, 37, 41, 48, 69, 73, 87, 90, 104, 133, 143, 153, 175, 178, 226, 249, 255, 264, 266, 276, 294, 329, 351, 362], "ζ = 3/4*": [37, 38, 40, 54, 61, 75, 82, 92, 117, 134, 141, 158, 170, 174, 229, 249, 255, 259, 268, 274, 297, 332, 346, 368], "ζ = 1": [35, 38, 39, 51, 60, 68, 84, 89, 128, 136, 136, 159, 168, 173, 233, 248, 256, 256, 269, 272, 299, 336, 340, 372]}, "(0, 0, ζ)": {"ζ = 0": [0, 0, 0, 39, 44, 52, 75, 102, 104, 131, 141, 146, 177, 184, 239, 247, 249, 261, 268, 272, 288, 332, 342, 362], "ζ = 1/8*": [17, 18, 29, 41, 46, 56, 74, 100, 103, 133, 143, 147, 177, 183, 238, 241, 254, 262, 268, 271, 289, 333, 342, 363], "ζ = 1/4*": [27, 29, 41, 48, 52, 72, 74, 97, 101, 135, 147, 149, 177, 180, 236, 236, 257, 264, 267, 272, 289, 334, 344, 367], "ζ = 3/8*": [31, 34, 42, 55, 60, 69, 90, 99, 101, 132, 150, 151, 177, 177, 233, 234, 259, 262, 267, 275, 290, 335, 345, 371], "ζ = 1/2": [32, 36, 42, 57, 64, 68, 90, 98, 115, 126, 150, 152, 176, 177, 233, 233, 259, 261, 267, 277, 291, 335, 346, 372]}}, "density_of_states": {"bin_width_cm-1": 20, "percent_of_modes": [0, 7, 9, 9, 8, 3, 5, 8, 8, 0, 0, 6, 6, 13, 5, 0, 4, 4, 4]}, "mean_frequency_cm-1": 177, "mean_frequency_by_element_cm-1": {"Cu": 113, "Hg": 57, "Ge": 197, "Se": 158, "S": 261}, "debye_temperature_of_the_mean_frequency_K": 340, "widest_gap_cm-1": 40, "branch_groups": [{"branches": 12, "range_cm-1": [0, 159], "kinetic_energy_percent": {"Cu": 43, "Hg": 24, "Ge": 14}}, {"branches": 2, "range_cm-1": [168, 184], "kinetic_energy_percent": {"Se": 65, "Cu": 19}}, {"branches": 7, "range_cm-1": [224, 299], "kinetic_energy_percent": {"S": 78}}, {"branches": 3, "range_cm-1": [329, 372], "kinetic_energy_percent": {"S": 75, "Ge": 24}}], "zero_point_energy_meV_per_atom": 33.0, "vibrational_free_energy_meV_per_atom": {"50 K": 32, "100 K": 27, "200 K": 5, "298 K": -26, "600 K": -166, "1000 K": -411}, "vibrational_entropy_J_per_K_mol_atoms": {"50 K": 5.8, "100 K": 13.8, "200 K": 26.6, "298 K": 35.5, "600 K": 52.2, "1000 K": 64.8}, "isochoric_heat_capacity_J_per_K_mol_atoms": {"50 K": 8.3, "100 K": 15.1, "200 K": 21.2, "298 K": 23.1, "600 K": 24.4, "1000 K": 24.8}, "isochoric_specific_heat_at_298_K_J_per_g_K": 0.321, "mean_on_site_force_constant_N_per_m": {"Cu": 59, "Hg": 65, "Ge": 212, "Se": 135, "S": 140}, "rms_displacement_along_one_axis_at_298_K_Å": {"Cu": 0.132, "Hg": 0.145, "Ge": 0.09, "Se": 0.101, "S": 0.1}, "rms_displacement_along_one_axis_at_0_K_Å": {"Cu": 0.054, "Hg": 0.044, "Ge": 0.041, "Se": 0.042, "S": 0.051}, "rms_displacement_by_axis_at_298_K_Å": {"Cu": {"a": 0.126, "b": 0.133, "c": 0.13}, "Hg": {"a": 0.134, "b": 0.148, "c": 0.143}, "Ge": {"a": 0.09, "b": 0.092, "c": 0.089}, "Se": {"a": 0.098, "b": 0.106, "c": 0.108}, "S": {"a": 0.099, "b": 0.101, "c": 0.097}}}, "ground_state": {"method": "r²SCAN", "program": "dft", "energy_above_hull_meV_per_atom": 24, "magnetic_order": "none"}, "notes_on_the_results": {"notes": ["For the interpolation, each force constant is shared among its pair's periodic images, with weights that fall as the seventh power of their distance, and the shares are then adjusted to meet Born and Huang's conditions of rotational invariance and zero stress. That leaves the modes at the superlattice's own wavevectors as they were calculated.", "With so small a gap the electrons are smeared by 0.15 eV, as a metal's are, which can put some of them across it.", "The band gap in r²SCAN is too small for Born charges, so the LO–TO splitting is left out near Γ, and the top of each band of modes may be too low. So may the highest frequency, and any gap between the bands may be too wide or not be real.", "The zone's boundary is listed only where a wave doubles the cell. The softest mode there has 82% of its kinetic energy on Hg, and moves the atoms mostly along b. Hg moves furthest.", "The dispersion's lines are in the reciprocal axes of the conventional cell, and run from Γ up to the wave that doubles the primitive cell. A point with * is interpolated, which is least sure for the lowest branches, and can make a real mode imaginary, or an imaginary one real. Without the LO–TO splitting, its longitudinal modes may be too low at ζ = 0, and any interpolated point is less sure."]}, "run_times": {"this_property": ["r²SCAN single point, 121 runs: from 21 s (8 atoms, 600 k-points) to 93 s (16 atoms, 300 k-points) on 16 vCPUs (AMD EPYC), summing to 1.9 h.", "phonopy, phonon spectrum and thermal properties from given force constants (8 atoms): 2 s on 4 vCPUs (AMD EPYC).", "phonopy, phonon spectrum and thermal properties from given force constants (8 atoms): 2 s on 1 vCPU (Intel Xeon).", "phonopy, phonon density of states from given force constants (8 atoms): 1 s on 1 vCPU (Intel Xeon).", "phonopy, phonon dispersion from given force constants (8 atoms): 1 s on 1 vCPU (Intel Xeon).", "Together these used 30 vCPU-hours."]}}